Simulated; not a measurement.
{"formula": "CaMn2O6", "space_group": "C2/m", "property": "band gap and magnetic moments under pressure", "method": {"name": "r²SCAN+U (U = 1.7 eV on Mn), from cells of slightly less and more volume with the shape and atoms relaxed, at 0 K", "program": "dft", "known_error": "In our tests of r²SCAN on nine mostly stiff crystals without moments, the gap's dE/d ln V was on average 1.0 eV from the measured one and its dE/dP 7 meV per GPa, though a soft crystal's error per GPa can be many times that, and those tests say nothing of a magnet's slopes."}, "notes": ["The remaining notes are on the crystal's structure and ground state.", "In our tests on oxides, the gap in r²SCAN with a U missed measured ones by 0.5 eV on average, and was about as often too wide as too narrow.", "r²SCAN+U can choose the wrong magnetic order, or give one to a crystal that really has none."], "caution": "The crystal's structure or ground state is in some doubt; see the notes after the results.", "values": {"gap_slope_with_pressure_meV_per_GPa": -15.2, "gap_slope_with_log_volume_eV": 1.7, "least_direct_gap_slope_with_log_volume_eV": 1.77, "log_moment_slope_with_log_volume": 0.49, "hydrostatic_bulk_modulus_GPa": 112}, "structure": {"cell": {"a": 4.717, "b": 8.885, "c": 5.057, "beta": 90.49}, "sites": [["Ca", "2a", 0, 0, 0], ["Mn", "4h", 0, 0.3445, 0.5], ["O", "4i", 0.387, 0, 0.7169], ["O", "8j", 0.1573, 0.1782, 0.315]], "relaxed_in": "r²SCAN+U (U = 1.7 eV on Mn)", "starting_structure": "a calculated one from the Open Quantum Materials Database"}, "ground_state": {"method": "r²SCAN+U", "program": "dft", "energy_above_hull_meV_per_atom": 176, "band_gap_eV": 0.56, "magnetic_order": "antiferromagnetic", "kind_of_order_is_decided_in_this_method": false}, "notes_on_the_results": {"notes": ["With 2% less and more volume (steps of 0.02 in ln V), and the shape and atoms relaxed, in the same magnetic order, the pressure changes by +2.34 and −2.13 GPa, which is a bulk modulus of 112 GPa. Each 1% of volume changes a by 0.26%, b by 0.17% and c by 0.56%, and the angles too.", "The r²SCAN+U gap changes by −35 meV when squeezed and by +33 meV when stretched, so dE/d ln V is 1.70 eV and dE/dP is −15.2 meV per GPa.", "The least direct gap changes by −37 meV when squeezed and by +34 meV when stretched, so its dE/d ln V is 1.77 eV and its dE/dP is −15.8 meV per GPa.", "The integral of the spin density's size, which is 0.85 μB per atom, changes by −1.01% when squeezed and by +0.96% when stretched, so d ln m/d ln V is 0.49.", "The remaining notes are on the crystal's structure and ground state.", "The crystal's relaxation began in space group P-31m with 9 atoms in the primitive cell, and didn't keep that symmetry.", "The magnetic order is undecided, since the states that were compared may fill their orbitals differently.", "Against the structure on which the magnetic orders were first compared, the lowest one's relaxation strains the crystal by up to 4.7% and shifts atoms by up to 0.19 Å."]}, "run_times": {"this_property": ["r²SCAN+U relaxation in a fixed cell, 7 runs (18 atoms, 180 k-points, spin-polarised): from 19 s to 34 s (both of those: 5 steps) on 16 vCPUs (AMD EPYC), summing to 3.0 min.", "r²SCAN+U single point with band energies, 3 runs (18 atoms, 180 k-points, bands at 72 k-points, spin-polarised): 18 to 31 s each on 16 vCPUs (AMD EPYC), summing to 68 s.", "Together these used 66 vCPU-minutes."]}}